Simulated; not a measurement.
{"formula": "La2PtAu3Sn4", "space_group": "P-4m2", "property": "relaxed structure and formation energy", "method": {"name": "r²SCAN", "program": "dft", "known_error": "On alloys and other crystals with few anions or none in our tests, it missed measured formation enthalpies by 0.05 eV per atom and volumes by 1.5% on average. Its competing phases and elements may have used any of our builds. Put on one zero, their energies agreed within 0.13 meV per atom in nine of ten, but about one magnetic run in fifty ended in another state."}, "notes": ["A learned potential took the relaxation's first steps, and DFT finished it. No distortion of lower symmetry was looked for, except any that an order of spins or orbitals brings, so the crystal may be unstable against one.", "The values with spin–orbit coupling rest on a further run, with no atom moved. All the others leave it out.", "The hull is built from a list of measured and predicted phases of these elements, in the same method. Most of those were relaxed by a learned potential and then loosely by DFT, which in a few left the potential's cell as it was.", "In our tests the cohesive energies of 22 transition metals missed by 0.4 eV per atom on average, and a compound carries its elements' errors in proportion.", "The states at the Fermi level are averaged over about 0.1 eV.", "A label such as Au1 counts that element's sites, in the structure's order.", "The formation energy is relative to double hcp La, fcc Pt, fcc Au and grey Sn.", "Our list of phases has no other structure of this formula, so none was compared.", "r²SCAN puts grey tin, the reference for Sn, about 0.1 eV per atom too far below white tin, the metal (against the real difference in Mehl et al., arXiv:2010.07168). So a metal's formation energy can be about 0.1 eV too high for each Sn atom, as our fit to measured intermetallics also finds, with a wide scatter. That changes its energy above the hull only where elemental Sn is a competing phase."], "structure": {"cell": {"a": 4.672, "c": 11.058}, "sites": [["La", "2g", 0, 0.5, 0.2306], ["Pt", "1a", 0, 0, 0], ["Au", "1b", 0.5, 0.5, 0], ["Au", "2g", 0, 0.5, 0.6374], ["Sn", "1c", 0.5, 0.5, 0.5], ["Sn", "1d", 0, 0, 0.5], ["Sn", "2g", 0, 0.5, 0.8766]], "relaxed_in": "r²SCAN", "before_relaxation": {"source": "a calculated one from the Alexandria database", "space_group": "P-4m2", "cell": {"a": 4.675, "c": 11.272}, "sites": [["La", "2g", 0, 0.5, 0.2279], ["Pt", "1a", 0, 0, 0], ["Au", "1b", 0.5, 0.5, 0], ["Au", "2g", 0, 0.5, 0.6399], ["Sn", "1c", 0.5, 0.5, 0.5], ["Sn", "1d", 0, 0, 0.5], ["Sn", "2g", 0, 0.5, 0.8756]]}}, "values": {"formation_energy_eV_per_atom": -0.721, "energy_above_hull_meV_per_atom": 49, "cohesive_energy_eV_per_atom": 4.41, "band_gap_eV": 0.0, "states_at_fermi_level_per_eV_per_atom": 0.46, "unenhanced_sommerfeld_coefficient_mJ_per_K2_per_mol_of_atoms": 1.08, "density_g_per_cm3": 10.59, "volume_Å3_per_atom": 24.13, "magnetic_order": "none", "formation_energy_with_spin_orbit_eV_per_atom": -0.727, "band_gap_with_spin_orbit_eV": 0.0, "states_at_fermi_level_with_spin_orbit_per_eV_per_atom": 0.47, "dimensions_of_bonding": 3, "is_polar": false, "nearest_neighbours_Å": {"Au–Sn": 2.65, "Pt–Sn": 2.7, "La–Pt": 3.46}, "neighbours": {"La": "2 Pt at 3.46 Å, 6 Au (2 at 3.46 and 4 at 3.61 Å) and 8 Sn (4 at 3.51 and 4 at 3.79 Å) [1 more Sn at 3.91 Å]", "Pt": "4 Sn at 2.70 Å, 4 Au at 3.30 Å and 4 La at 3.46 Å", "Au1": "4 Sn at 2.70 Å, 4 Pt at 3.30 Å and 4 La at 3.46 Å", "Au2": "5 Sn (1 at 2.65 and 4 at 2.79 Å) and 4 La at 3.61 Å", "Sn1 and Sn2": "4 Au at 2.79 Å, 4 Sn at 3.30 Å and 4 La at 3.79 Å [distorted cuboctahedron]", "Sn3": "3 Au (1 at 2.65 and 2 at 2.70 Å), 2 Pt at 2.70 Å and 4 La at 3.51 Å [1 more La at 3.91 Å]"}, "lowest_mixture_of_other_formulas": [{"formula": "LaAu2Sn2", "space_group": "P2_1/m", "share_of_atoms": 0.5, "formation_energy_eV_per_atom": -0.669, "structure_is_from": "our own calculations"}, {"formula": "LaPtAuSn2", "space_group": "P2_1/m", "share_of_atoms": 0.5, "formation_energy_eV_per_atom": -0.872, "structure_is_from": "OQMD"}], "energy_above_that_mixture_meV_per_atom": 49}, "notes_on_the_results": {"notes": ["No lower state came from starting with parallel or opposed spins."]}, "run_times": {"relaxation_and_ground_state": ["The learned potential PET-MAD, first guess at the structure, which DFT may not use (10 atoms): 9 s on 4 vCPUs (Intel Xeon).", "r²SCAN single point, 9 runs: from 12 s (10 atoms, 128 k-points, light settings) to 63 s (20 atoms, 64 k-points, spin-polarised, light settings) on 4 vCPUs, summing to 4.9 min.", "r²SCAN single point, 2 runs (20 atoms, 64 k-points, spin-polarised, light settings): 23 to 38 s each on 16 vCPUs (AMD EPYC).", "r²SCAN relaxation (10 atoms, 192 k-points, 5 steps): 14 s on 16 vCPUs (AMD EPYC).", "r²SCAN single point with band energies (10 atoms, 196 k-points, bands at 93 k-points): 12 s on 16 vCPUs (AMD EPYC).", "r²SCAN single point with density of states (10 atoms, 72 k-points, 576-point k-mesh for the density of states): 30 s on 4 vCPUs (AMD EPYC).", "r²SCAN+SOC single point with density of states (10 atoms, 72 k-points, 576-point k-mesh for the density of states): 30 s on 16 vCPUs (AMD EPYC).", "Together these used 54 vCPU-minutes."]}}